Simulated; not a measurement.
{"formula": "Co2Ga2Sn", "space_group": "P-3m1", "property": "altermagnetism and spin splitting", "method": {"name": "r²SCAN", "program": "dft", "known_error": "Its classing of a given order agreed with a second analysis for all 137 antiferromagnets in our tests, so it is as sure as the calculated order and structure."}, "notes": ["The values leave out spin–orbit coupling.", "The remaining notes are on the crystal's structure and ground state.", "r²SCAN puts the magnetic metals Cr, Fe and Co too low in energy beside many of their compounds, so one that has been made can seem unstable, most of all where that element is among its competing phases. r²SCAN puts grey tin, the reference for Sn, about 0.1 eV per atom too far below white tin, the metal (against the real difference in Mehl et al., arXiv:2010.07168). So a metal's formation energy can be about 0.1 eV too high for each Sn atom, as our fit to measured intermetallics also finds, with a wide scatter. That changes its energy above the hull only where elemental Sn is a competing phase.", "r²SCAN can give a metal moments that are too large, or that the real one lacks, and can choose the wrong order."], "caution": "The crystal's structure or ground state is in some doubt; see the notes after the results.", "structure": {"cell": {"a": 4.2, "c": 4.875}, "sites": [["Co", "2d", "1/3", "2/3", 0.143], ["Ga", "2d", "1/3", "2/3", 0.6332], ["Sn", "1a", 0, 0, 0]], "relaxed_in": "r²SCAN", "starting_structure": "a guess, made by putting other elements into a known structure and scaling its cell"}, "values": {"is_altermagnet": false, "largest_spin_moment_within_a_sphere_μB": 0.64}, "ground_state": {"method": "r²SCAN", "program": "dft", "energy_above_hull_meV_per_atom": 126, "magnetic_order": "antiferromagnetic"}, "notes_on_the_results": {"notes": ["In the calculated order, spins are opposed in 2/3 of the Co–Co pairs at 2.80 Å. The real crystal's pattern can be another.", "It isn't an altermagnet, since a translation takes one spin's atoms to the other's, which makes the two spins' bands the same at every k-point. None of the orders that were searched is one.", "The remaining notes are on the crystal's structure and ground state.", "In its magnetic order, a distortion strains the crystal by up to 0.4% and shifts atoms by up to 0.01 Å, which is averaged out in the structure that is given."]}}